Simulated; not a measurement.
{"formula": "Nb2CoIr9", "space_group": "P4/mmm", "property": "altermagnetism and spin splitting", "method": {"name": "r²SCAN", "program": "dft", "known_error": "Its classing of a given order agreed with a second analysis for all 137 antiferromagnets in our tests, so it is as sure as the calculated order and structure."}, "notes": ["The values leave out spin–orbit coupling.", "The remaining notes are on the crystal's structure and ground state.", "r²SCAN puts the magnetic metals Cr, Fe and Co too low in energy beside many of their compounds, so one that has been made can seem unstable, most of all where that element is among its competing phases.", "r²SCAN can give a metal moments that are too large, or that the real one lacks, and can choose the wrong order."], "structure": {"cell": {"a": 3.871, "c": 11.571}, "sites": [["Nb", "2g", 0, 0, 0.3283], ["Co", "1a", 0, 0, 0], ["Ir", "1c", 0.5, 0.5, 0], ["Ir", "2e", 0, 0.5, 0.5], ["Ir", "2h", 0.5, 0.5, 0.3319], ["Ir", "4i", 0, 0.5, 0.1629]], "relaxed_in": "r²SCAN", "starting_structure": "a calculated one from the Alexandria database"}, "values": {"is_altermagnet": false, "largest_spin_moment_within_a_sphere_μB": 2.24}, "ground_state": {"method": "r²SCAN", "program": "dft", "energy_above_hull_meV_per_atom": 35, "magnetic_order": "antiferromagnetic"}, "notes_on_the_results": {"notes": ["In the calculated order, spins are parallel out to 10.95 Å, and opposed in all of the Co–Co pairs at 11.57 Å and in none at 11.61 Å. The real crystal's pattern can be another.", "It isn't an altermagnet, since a translation takes one spin's atoms to the other's, which makes the two spins' bands the same at every k-point. None of the orders that were searched is one."]}}